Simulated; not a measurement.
{"formula": "MgAg2Zn3", "space_group": "Fmmm", "property": "Bader charges", "method": {"name": "r²SCAN, with Bader's analysis of the density", "program": "our DFT code", "known_error": "In our tests on over 100 crystals, our DFT code's and VASP's mean charges of an element differed by 0.01 e in the median, and by about 0.3 e at most, in perchlorates, where our DFT code's match a calculation with all the electrons."}, "notes": ["Sites are numbered by element in the order of the structure's list, and are given only where an element's atoms differ by 0.05 e or more.", "A Bader charge is not an oxidation state: in a salt it's usually smaller, and in an alloy it also counts how the atoms share the space.", "Our own script averages the atoms' charges, and gives any maximum of the density on a bond between two like atoms of a non-metal or metalloid to those atoms.", "Electrons between the atoms, as in an electride, count as an atom's unless the density has a maximum there."], "structure": {"cell": {"a": 5.539, "b": 8.925, "c": 15.548}, "sites": [["Mg", "8i", 0, 0, 0.1674], ["Ag", "8f", 0.25, 0.25, 0.25], ["Ag", "8g", 0.2484, 0, 0], ["Zn", "8i", 0, 0, 0.3375], ["Zn", "16m", 0, 0.2402, 0.4188]], "relaxed_in": "r²SCAN", "starting_structure": "a calculated one from the Alexandria database"}, "values": {"mean_charges_e": {"Mg": 1.56, "Ag": -0.52, "Zn": -0.17}, "charges_of_unlike_sites_e": {"Ag1": -0.62, "Ag2": -0.42, "Zn1": -0.4, "Zn2": -0.06}, "mean_basin_volumes_Å3": {"Mg": 6.0, "Ag": 20.3, "Zn": 16.5}}, "ground_state": {"method": "r²SCAN", "program": "our DFT code", "energy_above_hull_meV_per_atom": 95, "magnetic_order": "none"}, "run_times": {"this_property": ["Our DFT code, r²SCAN single point with Bader charges (12 atoms, 480 k-points): 17 s on 16 vCPUs (Intel Xeon)."]}}